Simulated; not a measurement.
{"material": "amorphous Ge₂₅Sb₂₀Se₅₅", "nominal_atomic_percent": {"Ge": 25.0, "Sb": 20.0, "Se": 55.0}, "how_its_cells_were_made": "A learned potential (a NEP) cooled 6 melts of about 100 atoms (starting temperature 1200 K) at 0.7 K/ps, under 0.3 GPa, and another, PET-MAD, annealed them. VASP, in r²SCAN+rVV10 without spin, then relaxed each glass's atoms and volume at 0 K. The melts were cooled under a load, which was chosen to bring six trial glasses near their measured densities. So fast a quench leaves more disorder than a real glass has, and the composition may really crystallise or unmix.", "cell": "Number 4 of 6. One cell's values scatter about the glass's.", "atoms_in_the_cell": {"Ge": 25, "Sb": 20, "Se": 55}, "structure": {"method": "A learned potential's quench, last relaxed in r²SCAN+rVV10 by our DFT code.", "cubic_cell_side_angstrom": 14.346, "positions_angstrom": {"Ge": [[11.18, 5.12, 1.17], [13.38, 11.87, 1.02], [6.89, 1.22, 6.85], [13.11, 4.5, 11.24], [13.39, 12.02, 4.6], [4.61, 10.79, 4.44], [6.27, 7.51, 7.25], [5.52, 12.61, 2.58], [1.28, 10.83, 12.31], [5.53, 2.78, 9.88], [8.06, 8.98, 3.31], [2.36, 10.04, 10.2], [13.76, 0.96, 5.74], [5.09, 7.18, 10.92], [9.77, 13.38, 12.05], [6.12, 1.4, 3.33], [8.85, 6.66, 3.65], [3.08, 7.02, 5.86], [11.88, 4.51, 6.48], [2.46, 12.06, 14.19], [4.96, 9.85, 7.93], [0.35, 9.98, 1.99], [9.64, 8.82, 6.47], [1.5, 1.67, 2.96], [11.39, 6.9, 9.08]], "Sb": [[13.33, 9.52, 11.76], [11.69, 11.13, 13.42], [9.05, 8.53, 14.03], [4.19, 14.06, 0.59], [10.33, 10.46, 9.73], [4.66, 13.97, 6.75], [0.46, 2.5, 13.39], [11.15, 2.03, 13.23], [3.66, 4.63, 2.82], [0.52, 4.53, 5.28], [8.64, 5.66, 0.29], [12.65, 13.98, 7.78], [2.45, 1.54, 10.09], [7.76, 0.82, 0.06], [4.51, 8.39, 0.23], [12.65, 7.43, 13.7], [0.63, 7.49, 1.0], [10.28, 1.41, 8.04], [1.32, 12.78, 8.73], [3.99, 5.06, 12.21]], "Se": [[8.51, 6.7, 6.15], [4.91, 0.51, 9.99], [3.25, 7.93, 9.51], [4.96, 5.68, 6.26], [9.74, 13.43, 0.08], [12.03, 13.11, 11.52], [6.94, 2.77, 5.01], [10.63, 2.58, 5.77], [11.28, 8.89, 1.08], [2.73, 3.08, 4.86], [10.92, 4.46, 12.16], [1.47, 3.83, 1.57], [3.83, 11.75, 9.36], [7.73, 10.1, 1.26], [2.18, 8.18, 13.35], [9.7, 10.19, 4.53], [3.49, 3.81, 9.18], [13.75, 2.26, 10.79], [6.05, 11.82, 6.34], [8.44, 11.64, 11.11], [11.82, 11.98, 6.41], [2.32, 6.86, 3.61], [7.31, 3.04, 8.37], [5.73, 9.02, 12.35], [11.05, 5.86, 3.59], [2.61, 10.78, 1.9], [13.59, 6.34, 9.82], [0.13, 2.74, 7.22], [0.59, 13.55, 0.43], [12.04, 12.74, 2.78], [8.4, 10.04, 8.06], [7.34, 5.28, 2.51], [5.89, 8.71, 4.21], [10.46, 4.84, 8.46], [14.14, 9.8, 4.31], [6.82, 6.49, 9.48], [4.92, 5.81, 0.2], [8.99, 1.29, 11.7], [7.64, 14.05, 2.67], [2.84, 1.83, 12.66], [0.93, 13.12, 11.25], [8.7, 14.01, 7.01], [0.46, 5.03, 12.79], [6.21, 3.69, 11.96], [13.43, 2.05, 3.67], [6.11, 13.46, 13.33], [10.31, 2.69, 1.22], [0.92, 13.44, 5.1], [1.29, 6.19, 7.16], [5.28, 2.42, 1.42], [0.54, 10.32, 8.61], [4.3, 14.34, 4.11], [10.16, 8.01, 10.78], [3.13, 9.41, 6.27], [11.85, 8.36, 7.23]]}}, "density": {"method": "The volume that VASP's r²SCAN+rVV10 gave after the learned potential's quench.", "known_error": "It was about 4% under the measured density in 32 chalcogenide glasses and films.", "g_per_cm3": 4.83}, "thermal_conductivity": {"method": "Calculated by the harmonic theory of Allen and Feldman, in r²SCAN+rVV10 without spin, by our plane-wave PAW DFT code. That relaxed the cell's atoms again at its volume, to 0.003 eV/Å, and found its force constants by perturbation theory, at 300 eV and Γ. They were interpolated to 4×4×4 wavevectors, with the long-ranged forces of the Born charges. A mode's diffusivity sums its couplings to the others by the heat flux, and we gave that sum's delta function a Gaussian's standard deviation of 0.38 meV, which is four spacings of the lower half of the modes. The modes have Bose–Einstein statistics, and the structure is frozen at every temperature. Anharmonicity, the long free paths of sound waves, any electrons' heat and a film's interfaces are left out.", "known_error": "It usually reads low, and it failed its check on changes. For about 35 chalcogenide glasses and films at room temperature, it gave a median of about 0.75 of the measured value, and 0.6 to 1.15 for eight in ten. Most bulk selenides read about 0.7, as did Ge₂Sb₂Te₅, the best-measured film, while one laboratory's films and two Te-rich glasses mostly read high. It followed the changes among bulk Ge–Ga–Se glasses, but among like tellurides it did worse than assuming none. Other temperatures are unchecked, and many such glasses soften or crystallise below 600 K.", "at_300_k_w_per_m_k": 0.158, "along_x_y_and_z_at_300_k_w_per_m_k": [0.148, 0.156, 0.171], "by_temperature_w_per_m_k": {"100 K": 0.144, "150 K": 0.152, "200 K": 0.156, "250 K": 0.157, "300 K": 0.158, "400 K": 0.159, "500 K": 0.16, "600 K": 0.16}}, "dielectric_response": {"method": "Perturbation theory in r²SCAN+rVV10 by our DFT code, on one shifted k-point, with the ions' part from the harmonic modes at Γ. One soft mode can dominate that part in a cell.", "known_error": "These weren't checked against measurements, and defect levels in a quenched cell's gap can inflate them. In 99 chalcogenide cells the electronic constant was a median 6% above that of a method in VASP, and the static one 9%.", "electronic_dielectric_constant": 10.0, "static_dielectric_constant": 20.3, "mean_born_charges_e": {"Ge": 2.13, "Sb": 2.29, "Se": -1.8}}, "run_times": ["r²SCAN+rVV10 relaxation, perturbation theory with a field and Allen–Feldman sums in our DFT code (100 atoms): 1,197 s on 16 vCPUs (AMD EPYC)."]}